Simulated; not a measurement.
{"formula": "Tl2PtCl6", "space_group": "Fm-3m", "property": "surface energy and band edges", "of": {"face": "(1 1 0)", "termination": "2 Cl, with Tl2PtCl2 at 1.64 Å beneath it as cut"}, "method": {"name": "r²SCAN+rVV10 on a slab, with HSE06 for the band edges that are marked so", "program": "dft", "known_error": "In our tests on ten faces, ionisation energies were on average 0.4 eV off in HSE06 and 0.8 in r²SCAN, and up to 1.1 and 1.7 too low (MgO), and seven faces' affinities 0.3 and 0.4 eV off on average, and up to 0.9 and 1.2; the surface energy is untested."}, "notes": ["The band edges are the crystal's own, and leave out the face's states in the gap.", "The cut parts a slightly buckled plane of atoms, and a face that ends in the whole plane can have very different values.", "The cut breaks 18.1 Tl–Cl (3.43 Å) bonds per nm², for the two new faces together.", "The slab is bare and stoichiometric. A learned potential (PET-OMat) chose its cut and starting positions, from which r²SCAN+rVV10 relaxed it, with its middle held. A reconstruction may have been missed.", "The remaining notes are on the crystal's structure and ground state.", "In our tests on compounds of Rh, Ir, Pd, Pt or Au with oxygen or a halogen, the gap in r²SCAN+rVV10 was typically 30 to 50% narrower than HSE06's, which may itself be too wide."], "structure": {"cell": {"a": 9.694}, "sites": [["Tl", "8c", 0.25, 0.25, 0.25], ["Pt", "4a", 0, 0, 0], ["Cl", "24e", 0.2399, 0, 0]], "relaxed_in": "r²SCAN+rVV10", "starting_structure": "a measured one from the Crystallography Open Database", "slab": {"atoms": 45, "thickness_A": 17.1, "surface_cell": {"a": 6.85, "b": 9.69, "gamma": 90.0}}}, "values": {"surface_energy_J_per_m2": 0.24, "ionisation_energy_eV": 7.32, "electron_affinity_eV": 5.64, "ionisation_energy_hse06_eV": 7.81, "electron_affinity_hse06_eV": 5.24, "gap_at_face_eV": 1.53, "filled_surface_states_above_valence_top_eV": 0.14, "tensile_surface_stress_averaged_over_directions_N_per_m": 0.0, "outer_atoms_move_out_from_slab_middle_A": {"Cl": -0.05}}, "ground_state": {"method": "r²SCAN+rVV10", "program": "dft", "energy_above_hull_meV_per_atom": 0, "magnetic_order": "none"}, "notes_on_the_results": {"notes": ["The values leave out spin–orbit coupling, which takes the crystal's gap from 1.67 to 1.61 eV, and can move both band edges."]}, "run_times": {"this_property": ["The learned potential PET-OMat, first guess at the structure, which DFT may not use (9 atoms): 8 s on 4 vCPUs (AMD EPYC).", "The learned potential PET-OMat, screening and relaxations of candidate slabs, 3 runs (at most 128 atoms): from 41 s (1 face) to 3.8 min (7 faces) on 16 vCPUs (AMD EPYC), summing to 5.6 min.", "r²SCAN+rVV10 relaxation in a fixed cell, 6 runs (cell with vacuum): from 10 s (27 atoms, 6 k-points, 5 steps) to 86 s (72 atoms, 9 k-points, 6 steps) on 16 vCPUs, summing to 3.7 min.", "r²SCAN+rVV10 single point, 8 runs: from 9 s (9 atoms, 45 k-points) to 39 s (27 atoms, 9 k-points, cell with vacuum) on 4 vCPUs (Intel Xeon), summing to 3.4 min.", "r²SCAN+rVV10 single point, 4 runs (cell with vacuum): from 14 s (45 atoms, 9 k-points) to 51 s (45 atoms, 2 k-points) on 16 vCPUs, summing to 2.3 min.", "r²SCAN+rVV10 single point with band energies, 3 runs (9 k-points, cell with vacuum): from 22 s (36 atoms, bands at 7 k-points) to 2.1 min (72 atoms, bands at 15 k-points) on 16 vCPUs (Intel Xeon), summing to 3.1 min.", "r²SCAN+rVV10 single point with band energies, 2 runs (9 atoms, bands at 1 k-point): 5 s (3×3×3 k-mesh) and 6 s (4×4×4 k-mesh) on 4 vCPUs (Intel Xeon).", "HSE06 single point with band energies (9 atoms, 4×4×4 k-mesh, bands at 1 k-point): 16 s on 16 vCPUs (AMD EPYC).", "HSE06 single point, 3 runs (cell with vacuum): from 27 s (27 atoms, 4 k-points) to 74 s (45 atoms, 2 k-points) on 16 vCPUs (Intel Xeon), summing to 2.2 min.", "Together these used 4.8 vCPU-hours.", "These runs were for 3 cuts of its faces together."]}}